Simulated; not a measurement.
{"series": "The residual resistivity of Ta2N (anti-CdI2 type) with Cu on sites of Ta", "what_changes": "their number", "about": "These values are gathered from the members' own records, and the series may have further members that aren't given here. A pair of members is compared in the methods that have both. The methods disagree on it if two put it in opposite orders, each by more than any stated margin, and it's otherwise too close to tell if one is within that margin. Signs are counted likewise. A percentage is null where the mean size is within the margin. Agreement between methods doesn't show that they're right.", "quantities": [{"quantity": "the residual resistivity, in µΩ·cm", "methods_and_checks": ["The Kubo–Greenwood formula on plane-wave DFT in VASP, with our own extrapolation from an added scattering rate η to none, in three random supercells of about 200 sites, with their atoms at rest after relaxations by a learned potential and then PBEsol. The cells' scatter leaves a value unsure by several per cent or more, in all the methods alike, so close members' order is unsure. We didn't calculate whether a crystal would hold so much disorder. We compared about 680 of our results with about 3 defects for each 100 sites, in PBEsol, with the dilute limit by another method and program, which they needn't match exactly. In hosts with ample carriers, about 530 defects with no spin gave a median of 0.99 times that limit, with four fifths between 0.78 and 1.22 times, and all between 0.3 and 2.5. Another 70 weak scatterers, whose limit is under 5 µΩ·cm, gave 0.8 to 2.3 times, and 34 that were run with spin 0.2 to 1.9. In semimetals and other hosts with few carriers, 46 gave 0.1 to 3.3 times. That leaves out the cases that we call unresolved and ten whose guests lay in another place, and no larger amount was compared. The functionals share these errors, so their spread is no bound on them. This method narrowly passed its lab check on crystals. r²SCAN (or PBEsol, for three with moments) was off by a factor of 1.32 on average, where our limit for passing is 1.35, against the measured residual resistivities of 21 crystals with 2 to 26% of vacancies or solutes. It gave 0.6 to 1.3 times the measured value, but 3.5 times for one nitride whose perfect crystal is unstable. It put in the right order all ten pairs that differ only in amount, and whose measured values differ by over 20%. None had interstitials or exchanged atoms, and none was of NiAl, TiN, Ru, Mo, Rh or Ir."], "members": [{"member": "3.0 for each 100 of all its sites, which is 5% of its Ta sites", "r²SCAN": 51.0, "PBEsol": 52.5, "LDA": 52.8}, {"member": "12.1 for each 100 of all its sites, which is 18% of its Ta sites", "r²SCAN": 200.0, "PBEsol": 195.0, "LDA": 194.0}], "agreement": {"margin": 2.0, "all methods": {"on_each_member's_sign": {"agree": 2, "disagree": 0}, "on_each_pair's_order": {"agree": 1, "disagree": 0}}, "PBEsol against r²SCAN": {"on_each_member's_sign": {"agree": 2, "disagree": 0}, "on_each_pair's_order": {"agree": 1, "disagree": 0}, "mean_difference": -1.75, "mean_absolute_difference_as_percent_of_the_mean_size": 2.6, "mean_absolute_difference_in_changes_between_members_as_percent_of_their_mean_size": 4.4}, "LDA against r²SCAN": {"on_each_member's_sign": {"agree": 2, "disagree": 0}, "on_each_pair's_order": {"agree": 1, "disagree": 0}, "mean_difference": -2.1, "mean_absolute_difference_as_percent_of_the_mean_size": 3.1, "mean_absolute_difference_in_changes_between_members_as_percent_of_their_mean_size": 5.2}}}]}